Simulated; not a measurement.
{"formula": "AgPb2PuO6", "space_group": "R3", "property": "relaxed structure and formation energy", "method": {"name": "r²SCAN", "program": "dft", "known_error": "On compounds of Pa to Cm in our tests, with or without rVV10, it missed over 50 measured formation enthalpies by 0.07 to 0.08 eV per atom and 147 volumes by 2.2% on average."}, "notes": ["A learned potential took the relaxation's first steps, and DFT finished it. No distortion of lower symmetry was looked for, except any that an order of spins or orbitals brings, so the crystal may be unstable against one.", "The values with spin–orbit coupling rest on a further run, with no atom moved and the spins started along c. All the others leave it out. With Pa to Cm we haven't tested the coupling's effect on the formation energy against measurement, and it can differ much between functionals and between programs.", "The hull is built from a list of measured and predicted phases of these elements, in the same method. Most of those were relaxed by a learned potential and then loosely by DFT, which in a few left the potential's cell as it was.", "In our tests the cohesive energies of 22 transition metals missed by 0.4 eV per atom on average, and a compound carries its elements' errors in proportion.", "In our tests the cohesive energies of Th to Cm missed by up to 1 eV per atom.", "Without spin–orbit coupling, which lowers free atoms of Tl, Pb, Bi and Po, the cohesive energy is too high.", "The density takes Pu's mass number as 244.", "A label such as Pb1 counts that element's sites, in the structure's order.", "The formation energy is relative to fcc Ag, fcc Pb, distorted δ-Pu (not its usual form, antiferromagnetic in r²SCAN, unlike the real metal) and O₂ molecules.", "Our list of phases has no other structure of this formula, so none was compared.", "A partly filled 5f shell has several states in r²SCAN, and a calculation can end in one that is up to 0.1 eV per atom above the lowest, with another gap and another ranking of the magnetic orders.", "The moments on plutonium are the spins alone, without the orbital moment, which opposes the spin and is usually as large or larger. The real moments on plutonium, and their order, may be quite different, or they may vanish.", "Plutonium has no stable isotope, so this crystal is radioactive.", "Its gap is called direct or indirect in the zone of the magnetic cell, which is twice as large as the crystal's primitive cell and folds its bands. r²SCAN puts the filled 5f levels of plutonium too high and the empty ones too low, so the real gap may be much wider than r²SCAN's, as it was by 1.5 to 2 eV in our tests of three dioxides.", "Its two gaps alone don't show whether spin–orbit coupling has inverted the bands.", "With spin–orbit coupling a gap in r²SCAN is usually too narrow, unless the bands are inverted, so it needn't be nearer the real one than the gap without.", "r²SCAN can choose the wrong magnetic order, or give one to a crystal that really has none."], "structure": {"cell": {"a": 6.083, "c": 14.395}, "sites": [["Ag", "3a", 0, 0, 0], ["Pb", "3a", 0, 0, 0.2295], ["Pb", "3a", 0, 0, 0.7428], ["Pu", "3a", 0, 0, 0.5128], ["O", "9b", 0.0433, 0.7622, 0.5987], ["O", "9b", 0.0886, 0.3577, 0.106]], "relaxed_in": "r²SCAN", "before_relaxation": {"source": "a calculated one from the Alexandria database", "space_group": "R3", "cell": {"a": 6.126, "c": 15.022}, "sites": [["Ag", "3a", 0, 0, 0], ["Pb", "3a", 0, 0, 0.2234], ["Pb", "3a", 0, 0, 0.7397], ["Pu", "3a", 0, 0, 0.5174], ["O", "9b", 0.0369, 0.7584, 0.6006], ["O", "9b", 0.0839, 0.3593, 0.1128]]}}, "values": {"formation_energy_eV_per_atom": -1.592, "energy_above_hull_meV_per_atom": 83, "cohesive_energy_eV_per_atom": 4.47, "band_gap_eV": 1.34, "gap_is_direct": false, "least_direct_gap_eV": 1.37, "density_g_per_cm3": 9.31, "volume_Å3_per_atom": 15.38, "magnetic_order": "antiferromagnetic", "kind_of_order_is_decided_in_this_method": true, "net_moment_μB_per_formula_unit": 0.0, "formation_energy_with_spin_orbit_eV_per_atom": -1.586, "band_gap_with_spin_orbit_eV": 0.93, "dimensions_of_bonding": 3, "is_polar": true, "nearest_neighbours_Å": {"Pu–O": 2.02, "Ag–O": 2.33, "Pb–O": 2.52}, "neighbours": {"Ag": "6 O (3 at 2.33 and 3 at 2.49 Å) [AgO₆ octahedron, angles 84 to 104°]", "Pb1": "6 O (3 at 2.52 and 3 at 2.65 Å)", "Pb2": "6 O (3 at 2.53 and 3 at 2.62 Å)", "Pu": "6 O at 2.02 Å [PuO₆ octahedron, angles 86 to 95°]", "O1": "1 Pu at 2.02 Å, 1 Ag at 2.33 Å and 2 Pb at 2.52 and 2.62 Å", "O2": "1 Pu at 2.02 Å, 1 Ag at 2.49 Å and 2 Pb at 2.53 and 2.65 Å"}, "shortest_distances_of_other_pairs_Å": {"Ag–Pb": 3.3, "Pb–Pu": 3.31}, "lowest_mixture_of_other_formulas": [{"formula": "PbO2", "space_group": "P4_2/mnm", "share_of_atoms": 0.3, "formation_energy_eV_per_atom": -0.964, "structure_is_from": "the Materials Project"}, {"formula": "PuO2", "space_group": "Fm-3m", "share_of_atoms": 0.3, "formation_energy_eV_per_atom": -3.581, "structure_is_from": "the Materials Project"}, {"formula": "Ag5Pb2O6", "space_group": "P-31m", "share_of_atoms": 0.26, "formation_energy_eV_per_atom": -0.571, "structure_is_from": "the Materials Project"}, {"formula": "Pb3O4", "space_group": "P4_2/mbc", "share_of_atoms": 0.14, "formation_energy_eV_per_atom": -1.166, "structure_is_from": "the Materials Project"}], "energy_above_that_mixture_meV_per_atom": 83}, "notes_on_the_results": {"notes": ["Through its 6 O, Ag shares a face with 1 Pb, edges with 3 Pb, and corners with 3 Pb and 6 Pu. Through its 6 O, Pb1 shares a face with 1 Ag, edges with 3 Pu, and corners with 3 Ag and 6 Pb (Pb–O–Pb 106 to 116°). Through its 6 O, Pb2 shares a face with 1 Pu, edges with 3 Ag, and corners with 6 Pb (Pb–O–Pb 106 to 116°) and 3 Pu. Through its 6 O, Pu shares a face with 1 Pb, edges with 3 Pb, and corners with 6 Ag and 3 Pb."]}, "run_times": {"relaxation_and_ground_state": ["The learned potential PET-OMat, first guess at the structure, which DFT may not use (10 atoms): 6 s on 4 vCPUs (AMD EPYC).", "r²SCAN single point, 4 runs: from 10 s (10 atoms, 4×4×4 k-mesh, light settings) to 50 s (20 atoms, 32 k-points, spin-polarised, light settings) on 4 vCPUs (Intel Xeon), summing to 1.7 min.", "r²SCAN single point, 9 runs (spin-polarised): from 11 s (20 atoms, 32 k-points, light settings) to 63 s (20 atoms, 200 k-points) on 16 vCPUs (Intel Xeon), summing to 5.1 min.", "r²SCAN relaxation (10 atoms, 4×4×4 k-mesh, spin-polarised, 8 steps): 48 s on 16 vCPUs (Intel Xeon).", "r²SCAN single point with band energies, 3 runs (20 atoms, spin-polarised): from 29 s (25 k-points, bands at 12 k-points) to 1.8 min (200 k-points, bands at 52 k-points) on 16 vCPUs (Intel Xeon), summing to 3.4 min.", "r²SCAN+SOC single point with band energies, 2 runs (20 atoms, 25 k-points): 50 s (bands at 12 k-points) and 14 min (with a search for the band edges over many further k-points) on 16 vCPUs.", "Together these used 6.5 vCPU-hours."]}}